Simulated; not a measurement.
{"formula": "ScOBr", "space_group": "Pmmn", "property": "effective masses", "method": {"name": "r²SCAN+rVV10 without spin–orbit coupling or phonons, as the bare bands' conductivity masses, averaged over each edge's carriers at 300 K", "program": "The DFT code and BoltzTraP2 26.3.1", "known_error": "In our tests against HSE06 with spin–orbit coupling, r²SCAN's mean masses were 8% off for the electrons of 12 semiconductors and 13% off for the holes of nine, which were mostly too light."}, "notes": ["The layers lie in the ab plane.", "A carrier's mass is the harmonic mean over directions.", "The distance to the next band is the least at one k-point, among the states within 0.1 eV of the edge.", "Values are capped at 50 mₑ. A heavier mass is only rough, and the interpolation's noise can make it far too light.", "Coordinates of k are in the reciprocal axes of the conventional cell.", "The remaining notes are on the crystal's structure and ground state.", "The gap in r²SCAN+rVV10 is typically 20 to 30% too narrow, by our tests."], "caution": "The crystal's structure or ground state is in some doubt; see the notes after the results.", "values": {"electron_mass_mₑ": 1.8, "electron_masses_by_direction_mₑ": {"along b": 0.8, "along a": 2.2, "along c": "over 50"}, "electron_mass_within_layers_mₑ": 1.2, "electron_density_of_states_mass_mₑ": 3.4, "effective_density_of_conduction_states_at_300_K_per_cm3": 1.6e+20, "conduction_bottom_at": "Γ", "distance_to_the_next_conduction_band_eV": 0.28, "hole_mass_mₑ": 1.7, "hole_masses_by_direction_mₑ": {"along b": 0.7, "along a": 2.9, "along c": "over 50"}, "hole_mass_within_layers_mₑ": 1.1, "hole_density_of_states_mass_mₑ": 5.1, "effective_density_of_valence_states_at_300_K_per_cm3": 2.9e+20, "valence_top_at": "near k = (0.41, 0, 0)", "distance_to_the_next_valence_band_eV": 0.0}, "structure": {"origin_choice": 2, "cell": {"a": 3.547, "b": 3.936, "c": 8.656}, "sites": [["Sc", "2a", 0.25, 0.25, 0.1066], ["O", "2b", 0.25, 0.75, 0.0319], ["Br", "2b", 0.25, 0.75, 0.6654]], "relaxed_in": "r²SCAN+rVV10", "starting_structure": "a calculated one from the Alexandria database"}, "ground_state": {"method": "r²SCAN+rVV10", "program": "dft", "energy_above_hull_meV_per_atom": 0, "magnetic_order": "none"}, "notes_on_the_results": {"notes": ["Electrons, whose edge lies at Γ: 0.80 mₑ along b, 2.24 along a and 2300 along c, with a harmonic mean of 1.76. Within the layers the mass runs from 0.80 mₑ along b to 2.24 along a, with a harmonic mean of 1.18. Their density-of-states mass, with all bands and valleys, is 3.44 mₑ. At the edge's own wavevector, the next band lies 0.35 eV higher. Among the states within 0.1 eV of the edge, that vertical distance falls to about 0.28 eV.", "Holes, whose edge lies at a point near k = (0.41, 0, 0): 0.70 mₑ along b, 2.87 along a and 73 along c, with a harmonic mean of 1.68. Within the layers the mass runs from 0.70 mₑ along b to 2.87 along a, with a harmonic mean of 1.13. Their density-of-states mass, with all bands and valleys, is 5.11 mₑ. At the edge's own wavevector, the next band lies 0.12 eV lower. Among the states within 0.1 eV of the edge, that vertical distance falls to zero.", "The remaining notes are on the crystal's structure and ground state.", "The crystal's relaxation began in space group P-1 with 12 atoms in the primitive cell, and ended within 0.03 Å of the higher symmetry of space group Pmmn.", "Learned potentials relaxed some other structures of this formula and put them higher, and DFT didn't calculate them, so one may still be lower."]}, "run_times": {"this_property": ["r²SCAN+rVV10 single point with band energies, 3 runs (6 atoms, 80 k-points): from 7 s (bands at 90 k-points) to 7 s (bands at 2 k-points) on 4 vCPUs (Intel Xeon), summing to 21 s.", "r²SCAN+rVV10 single point with band energies, 4 runs (6 atoms, 80 k-points): from 6 s (bands at 320 k-points) to 11 s (bands at 285 k-points) on 16 vCPUs (Intel Xeon), summing to 32 s.", "BoltzTraP2, band interpolation and Boltzmann transport (6 atoms, 5 bands, 638 irreducible k-points): 34 s on 4 vCPUs (AMD EPYC).", "Together these used 12 vCPU-minutes."]}}